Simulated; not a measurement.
{"formula": "RhPtCuSn", "space_group": "F-43m", "property": "band gap", "method": {"name": "HSE06, without phonons or spin–orbit coupling", "program": "dft", "known_error": "In our tests HSE06 closed several narrow gaps, of up to 0.3 eV, and an optical one of 0.75 eV. A zero can also be false where the real crystal has a lower symmetry."}, "structure": {"cell": {"a": 6.226}, "sites": [["Rh", "4a", 0, 0, 0], ["Pt", "4b", 0.5, 0.5, 0.5], ["Cu", "4c", 0.25, 0.25, 0.25], ["Sn", "4d", 0.75, 0.75, 0.75]], "relaxed_in": "r²SCAN", "starting_structure": "a calculated one from the Alexandria database"}, "values": {"band_gap_eV": 0.0, "band_gap_with_spin_orbit_eV": null}, "ground_state": {"method": "r²SCAN", "program": "dft", "energy_above_hull_meV_per_atom": 53, "band_gap_eV": 0.0, "band_gap_with_spin_orbit_eV": 0.0, "magnetic_order": "none"}, "notes_on_the_results": {"notes": ["HSE06 with spin–orbit coupling wasn't run, since so plain a metal would have no gap with it either."]}, "run_times": {"this_property": ["HSE06 single point with band energies (4 atoms, 6×6×6 k-mesh, bands at 4 k-points): 11 s on 16 vCPUs (AMD EPYC)."]}}